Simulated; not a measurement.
{"formula": "LiInUSe3", "space_group": "P2_1/m", "property": "magnetic ordering temperature, exchange couplings and magnons", "method": {"name": "r²SCAN+rVV10 fit to collinear orders' energies, with a classical Monte Carlo", "program": "The DFT code and UppASD 6.0.2", "known_error": "Our tests had too few crystals with such spins to give its error."}, "notes": ["These values belong to the calculated collinear order, which may well not be the real one, and another order would have others.", "The couplings are from the energies of collinear orders, with the relaxed crystal held. 13 runs were made, in cells of up to 24 atoms. The k-meshes have 36 to 72 points.", "The Curie–Weiss temperature is much rougher than an ordering temperature, and can have the wrong sign where couplings compete.", "With the same couplings, quantum spins S would have mean-field and Curie–Weiss temperatures (S + 1)/S times as large as these classical ones.", "The remaining notes are on the crystal's structure and ground state.", "A partly filled 5f shell has several states in r²SCAN, and a calculation can end in one that is up to 0.1 eV per atom above the lowest, with another gap and another ranking of the magnetic orders.", "The ground state's moments on uranium are the spins alone, without the orbital moments that spin–orbit coupling brings. The real moments on uranium, and their order, may be quite different, or they may vanish.", "r²SCAN puts the filled 5f levels of uranium too high and the empty ones too low, so the real gap may be much wider than r²SCAN's.", "With spin–orbit coupling a gap in r²SCAN+rVV10 is usually too narrow, so it needn't be nearer the real one than the gap without.", "r²SCAN+rVV10 can choose the wrong magnetic order, or give one to a crystal that really has none."], "caution": "Some of these results are doubtful; see the notes after them.", "structure": {"cell": {"a": 8.752, "b": 4.246, "c": 9.102, "beta": 102.99}, "sites": [["Li", "2e", 0.0792, 0.25, 0.0918], ["In", "2e", 0.1909, 0.25, 0.7389], ["U", "2e", 0.6737, 0.25, 0.6597], ["Se", "2e", 0.1242, 0.25, 0.3793], ["Se", "2e", 0.5549, 0.25, 0.3384], ["Se", "2e", 0.7878, 0.25, 0.9655]], "relaxed_in": "r²SCAN+rVV10", "starting_structure": "a calculated one from the Alexandria database"}, "values": {"neel_temperature_K": null}, "ground_state": {"method": "r²SCAN+rVV10", "program": "dft", "energy_above_hull_meV_per_atom": 111, "magnetic_order": "antiferromagnetic"}, "notes_on_the_results": {"notes": ["Those differ slightly, which adds to the error of any difference between the runs, and can by itself fail a check.", "Because of the f moments of U, none of the figures below is given as a value.", "They are fitted to E = −Σ J e·e over pairs of unit vectors, so a positive J favours parallel spins. There are 5 couplings, out to 7.8 Å, which take in those of longer bonds. Of the couplings, 2 are too small to tell from none, and taken as none. The fit has no separate term for one bond within that reach, at 7.37 Å, so its coupling is either missing or taken in by others. The model lacks a coupling between spins two steps apart along a row of neighbours, at 8.5 Å, which no order in a merely doubled cell can show. The fit misses the energies by 0.27 meV per spin, where those energies span 6.6 meV per spin. So large a misfit could hide weak couplings that matter, so the results are rough. The spins are U 2.0 μB, by the orders' net moments. Spin–orbit coupling is left out, and the functional describes the f moments of U badly, so what follows may be far from the truth.", "The chief couplings in meV, each with the first atom's number of such neighbours and how their spins lie: U–U +1.26 (2 at 4.25 Å, parallel), −2.98 (2 at 4.27 Å, opposed), +0.24 (2 at 7.72 Å, opposed).", "All of one atom's couplings add up to: U +7.98 meV. In such a sum each counts as positive where it favours this order. In the model, parallel spins lie 5.5 meV per spin above this order, with the structure held.", "Cooled in UppASD, the model ends in a spiral or canted state, 0.48 meV per spin below this order. That gain is 10.8% of the cooled state's energy. In that state the U–U pairs at 7.72 Å that are opposed in this order have a mean cosine of +1.00. The gain is under twice what the fit misses its own energies by, so it doesn't show which state is really lower.", "In a classical Monte Carlo (UppASD) the cooled state orders at 9.8 K, against 35 K in mean field. That state isn't the collinear order that was calculated. In one direction its order has next to no stiffness, since its layers or chains are hardly coupled or since couplings cancel, and a lone layer or chain of such spins never quite orders. So the Monte Carlo's figure is only an estimate: the temperature at which the order spreads across the finite sample that was simulated, or across one of its layers. Whether and where the real crystal orders would depend on its anisotropy and on quantum fluctuations, which are left out. The Curie–Weiss temperature is −11 K for these classical spins.", "The remaining notes are on the crystal's structure and ground state.", "The ground state's band edges weren't searched for again with spin–orbit coupling, so its gap with that may be too wide."]}, "run_times": {"this_property": ["r²SCAN+rVV10 single point, 5 runs (spin-polarised): from 28 s (12 atoms, 72 k-points) to 2.0 min (24 atoms, 36 k-points) on 16 vCPUs (Intel Xeon), summing to 4.4 min.", "r²SCAN+rVV10 single point, 8 runs (spin-polarised): from 54 s (12 atoms, 72 k-points) to 2.9 min (24 atoms, 36 k-points) on 16 vCPUs, summing to 16 min.", "UppASD, classical Heisenberg Monte Carlo temperature scan with the model's ground state (4 spins and 12 couplings per cell, supercells of some thousands of spins): 65 s on 16 vCPUs (AMD EPYC).", "Together these used 5.7 vCPU-hours."]}}